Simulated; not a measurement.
{"formula": "YNb2Ir2", "space_group": "I4/mmm", "property": "optical response and colour of a metal", "method": {"name": "r²SCAN", "program": "dft", "known_error": "In our tests on 21 metals, its reflectance near 633 nm missed the measured one by 4 percentage points in the median, but by 19 to 28 in copper, TiN and AuAl₂, and in an earlier test by 38 in VN."}, "notes": ["The spectrum is that of independent particles, without local fields or spin–orbit coupling. The free electrons' damping isn't calculated, but taken as 0.1 eV. The transitions between bands are smeared by 0.1 eV, and their lifetimes, which would smooth peaks and dips, are left out.", "A reflectance is a flat surface's at normal incidence, and the colour is that of its mirror reflection in daylight. They and ε are means over polarisations. The film is free-standing and has that mean ε, and the sunlight is AM1.5G. The sphere is far smaller than the wavelength, and a value for a range is a mean over photon energy. The dip is the lowest clear local minimum from 390 to 750 nm, and its place is only rough.", "The lowest plasmon is taken as the first energy at which ε₁ rises through zero with an ε₂ under 2, or under 5 if that zero is sharp. The strongest peak of energy loss can lie far higher. Over 8 eV ε₁ often grazes zero, so the plasmon can be many eV wide, and another zero could have counted. Its energy hasn't been tested against measurement."], "values": {"unscreened_plasma_energy_of_free_electrons_eV": 4.21, "least_unscreened_plasma_energy_over_polarisations_eV": 3.85, "polarisation_of_plasmon_and_onset": "across c", "lowest_plasmon_eV": 14.67, "interband_onset_eV": null, "reflectance_percent": {"450 nm": 45, "550 nm": 47, "633 nm": 46, "650 nm": 45}, "permittivity_at_633_nm": {"ε1": 7.7, "ε2": 18}, "dip_in_reflectance": {"wavelength_nm": 690, "reflectance_percent": 45}, "interband_ε2": {"0.5 eV": 30, "0.75 eV": 26, "1 eV": 23, "1.25 eV": 18, "1.5 eV": 18, "2 eV": 18, "3 eV": 14, "5 eV": 15}, "colour_CIELAB": {"L*": 74, "a*": -2, "b*": 1, "C*": 2}, "sunlight_absorbed_by_an_opaque_piece_percent": 49, "daylight_through_a_10_nm_film_percent": 25, "width_of_hyperbolic_range_eV": 0.0, "absorption_of_a_small_sphere_in_water_um2_per_um3": {"400 to 700 nm": 12, "700 to 1350 nm": 6.7}, "mean_interband_ε2_from_800_to_2500_nm": 22}, "structure": {"cell": {"a": 4.425, "c": 10.454}, "sites": [["Y", "2a", 0, 0, 0], ["Nb", "4d", 0, 0.5, 0.25], ["Ir", "4e", 0, 0, 0.3754]], "relaxed_in": "r²SCAN", "starting_structure": "a calculated one from the Alexandria database"}, "ground_state": {"method": "r²SCAN", "program": "dft", "energy_above_hull_meV_per_atom": 69, "magnetic_order": "none"}, "notes_on_the_results": {"notes": ["The free electrons' plasma energy is 4.21 eV (4.4 across c and 3.8 along c). The plasmon is given for light polarised across c, where the crystal conducts best. That polarisation's ε₁ first rises through zero at 1.40 eV, but with an ε₂ of 14 that is too damped to count as a plasmon. The lowest zero that is sharp, or has little loss, is the plasmon at 14.67 eV.", "Up to 8 eV, the mean ε₂ of the transitions between bands has a local peak of 17 at 4.4 eV. For light polarised across c, the ε₂ of the transitions between bands is already over 1 at 0.3 eV, the lowest energy that is looked at, so no onset is given. A clear window, in which it stays under 1 just above the plasmon, is looked for only where the plasmon lies under 5 eV.", "At 633 nm, by axis, ε is 7.6 + 13i across c and 8.1 + 28i along c. Depending on the polarisation, it reflects 41% across c and 55% along c, a contrast of 15 points by the unrounded values.", "Between 0.5 and 5 eV, a small sphere of it in water absorbs with its most prominent peak at 3.12 eV, where its cross-section for each volume is 21 μm² per μm³ and ε is 0.78 + 11i for the polarisation that absorbs most. By 5 eV that cross-section has risen further, to 35. The sphere's plasmon needs ε₁ near −3.5 and a small ε₂.", "From 0.84 eV to 1.39 eV, ε₁ is negative for one polarisation and positive for another, and that is the widest of several such stretches. But to count as hyperbolic it has to be larger in size than ε₂ in both, and no such range is 0.05 eV wide. Within that stretch it comes nearest at 1.01 eV, where ε is −7.8 + 26i across c and 6.4 + 21i along c."]}, "run_times": {"this_property": ["r²SCAN single point with independent-particle optics (5 atoms, 600 k-points, 92 bands, k·p interpolation between the k-points): 35 s on 4 vCPUs (AMD EPYC)."]}}